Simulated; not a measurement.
{"fragment": "TaCl3", "formula": "TaCl3", "face": "ε-TaN(10-11)", "about": "Part of a network of reactions for the thermal atomic layer deposition of TaN on itself. The slab was cut from the crystal at rev-vdW-DF2's lattice (a = 5.210, c = 2.913 Å), and is 9.2 Å thick, with its lowest 58% of atoms held and N outermost. In rev-vdW-DF2 it had the lowest surface energy of 12 endings with the film's own formula, of 4 low-index faces that aren't polar, each in its smallest cell. In rev-vdW-DF2's tests of this slab with Cl, CO and an adatom, a finer k-mesh than the energies' moved an energy of adsorption by up to 0.02 eV (0.7%), a wider cell (where the site was the same) by 0.006 eV (0.3%), and more held layers by 0.03 eV (1.1%), where the percentages are of those energies' mean size. Vibrations are taken on a rigid slab, so by the reduced mass the stretch of a bond to one of its N, other than H's, can be a quarter or more too low. The film is taken to be this form of the crystal, though it may grow in another, or be amorphous.", "method": "Plane-wave PAW DFT. rev-vdW-DF2 made the structures and vibrations, from starts that learned potentials proposed, and r²SCAN+rVV10, optB88-vdW and RPBE are single points on those structures. optB88-vdW is close kin to rev-vdW-DF2, so their agreement shows little, and RPBE has no dispersion, so it binds large fragments too weakly. A star marks what is adsorbed. Each fragment is alone in its cell on a clean face, where a film that grows is crowded and rough. Energies are electronic, with no zero-point energy unless they say so. The slab is Ta48N48, with its lowest 56 atoms held, in a cell of 1.12 nm² by 25 Å, with a dipole correction. Its k-mesh is 2×2 shifted for structures and 3×3 shifted for energies, which are extrapolated from a Gaussian smearing of 0.2 eV. Each energy had a search for lower electronic states. rev-vdW-DF2's also tested for a magnet, and the other methods have spin only where it found one. Free molecules and solids were relaxed in rev-vdW-DF2 too, in cells and meshes of their own, and each method has one cutoff for them and the slab. Atoms count as bonded within 1.22 times the sum of their covalent radii plus 0.1 Å, and hollows of different stacking aren't told apart. Wavenumbers are with the slab held still, so by the reduced mass the stretch of a bond to one of its atoms is too low, by up to about half where that atom is much the lighter.", "search": "The learned potential PET-MAD relaxed 112 starts, which were made by docking it at random sites. It then tried 64 changes to the lowest. Another learned potential relaxed 144 more starts. DFT relaxed 5 of the proposed structures.", "known_errors": ["Against 9 binding energies of H, O and small molecules on Ru, Rh and Ir, derived from measurements, the mean absolute error was 0.33 eV (29% of the mean size) in rev-vdW-DF2, 0.49 (43%) in r²SCAN+rVV10, 0.33 (29%) in optB88-vdW and 0.29 (25%) in RPBE. In rev-vdW-DF2, all of them were too strong. RPBE's error is mostly that of NH₃ and two alkanes, which it binds too weakly or not at all. In rev-vdW-DF2, 7 differences between them of over 0.2 eV (0.61 on average) were 25% off, and 100% had the right sign. So rev-vdW-DF2 missed our pass mark (0.2 eV and 25%, with differences under 50% off and 85% right in sign). Trends between faces are barely tested. No measured case had a halogen, a precursor or a large ligand, or was on Mo or a compound.", "In all 26 whole reactions that were checked against tabulated enthalpies (of metal halides, carbonyls and RuO₄), all four methods put the way from the gaseous precursor to the film too far uphill, by a mean 1.6 to 1.9 eV a molecule (47% to 57% of the mean size). Their spread doesn't show this error, and how it's shared among the steps is unknown.", "A random 75 early fragments were searched again, about three times as hard and from another seed. In rev-vdW-DF2 that found a state over 0.1 eV lower (3% of a mean formation energy) in 6 of them, by at most 0.8 eV. The larger ones among them had had about 50 to 65 starts on PET-MAD, where later ones have 112."], "first_starts_that_became_something_else_on_PET-MAD": {"TaCl2* + Cl*": 9}, "adsorption_energy_eV": {"reaction": "TaCl3(g) → TaCl3*", "rev-vdW-DF2": -5.68, "r²SCAN+rVV10": -5.88, "optB88-vdW": -5.71, "RPBE": -4.17, "range": "1.71 eV, 32% of their mean size (0.20 eV without RPBE)", "signs": "agree"}, "formation_energy_eV": {"reaction": "Ta(solid) + 3 HCl(g) → TaCl3* + 1.5 H2(g)", "rev-vdW-DF2": -5.59, "r²SCAN+rVV10": -6.01, "optB88-vdW": -5.89, "RPBE": -4.36, "range": "1.65 eV, 30% of their mean size (0.42 eV without RPBE)", "signs": "agree"}, "desorption": {"about": "Whole, by detailed balance with an ideal gas, assuming that every collision sticks with no barrier, on 15 sites a nm². It may react sooner. The adsorbate's atoms vibrate harmonically on a rigid slab, with imaginary modes and those under 50 cm⁻¹ raised to that, which understates the entropy of what is loosely bound.", "°C": [200, 300, 400], "rev-vdW-DF2_zero_point_change_on_adsorbing_eV": 0.03, "free_energy_of_adsorption_at_10_Pa_eV": {"rev-vdW-DF2": [-4.31, -4.03, -3.76], "r²SCAN+rVV10": [-4.5, -4.23, -3.96], "optB88-vdW": [-4.33, -4.06, -3.79], "RPBE": [-2.79, -2.52, -2.25]}, "log10_rate_constant_per_s": {"rev-vdW-DF2": [-42.2, -31.8, -24.6], "r²SCAN+rVV10": [-44.3, -33.6, -26.1], "optB88-vdW": [-42.5, -32.1, -24.8], "RPBE": [-26.1, -18.5, -13.3], "range": [18.2, 15.1, 12.8], "range_without_RPBE": [2.1, 1.8, 1.5]}}, "in_rev-vdW-DF2": {"bonded": "Ta to 1 N and 3 Ta; Cl to 1 Ta (×2)", "bonds_to_the_slab_Å": {"Ta1–N(s)": [2.01], "Ta1–Ta(s)": [2.67, 3.13, 3.48], "Cl2–Ta(s)": [2.55], "Cl3–Ta(s)": [2.58]}, "own_bonds_Å": {"Ta1–Cl2": 2.45, "Ta1–Cl3": 2.49, "Ta1–Cl4": 2.31}, "bader_charge_e": -0.34, "bader_charges_e": {"Ta1": 1.52, "Cl2": -0.62, "Cl3": -0.65, "Cl4": -0.58}, "work_function_eV": {"clean": 4.28, "with_it": 4.37}, "d_band_centre_of_the_bonded_atoms_when_clean_eV": 0.88, "largest_move_of_a_slab_atom_Å": 0.18, "wavenumbers_cm-1": "51 53 76 84 90 116 171 186 197 261 292 348", "poses_and_their_eV_above_it_on_the_structures_mesh": [["Ta to 1 N and 3 Ta; Cl to 1 Ta (×2)", 0.0], ["Ta to 2 N and 5 Ta; Cl to 2 Ta; Cl to 1 Ta (×2)", 0.11], ["Ta to 2 N and 3 Ta; Cl to 1 Ta; Cl to 2 Ta", 0.14], ["Ta to 2 N and 3 Ta; Cl to 2 Ta; Cl to 1 Ta", 0.14]], "structure_Å": "Ta1 0.00 0.00 1.36; Cl2 -1.46 -1.89 1.94; Cl3 -1.71 1.78 1.69; Cl4 1.86 0.95 2.35; Ta(s) 0.41 0.26 -1.27; Ta(s) -0.83 2.83 -0.49; Ta(s) -0.90 -2.35 -0.50; N(s) 0.87 -1.36 0.17"}, "doubts": ["Some of these results are doubtful; see the notes after them."], "notes_on_the_results": {"doubts": ["Each method takes the free molecule at its own lowest spin, with 0 unpaired electrons in rev-vdW-DF2, but 2 in RPBE. On the surface they all began from rev-vdW-DF2's spin, so one that favours another may bind it too weakly, by up to several tenths of an eV."]}, "run_times": ["a search for a fragment's poses with the learned potential PET-MAD (100 atoms): 507 s on 16 vCPUs (AMD EPYC).", "relaxations with a learned potential, and not DFT (100 atoms): 18 s on one shared H100.", "rev-vdW-DF2 relaxation of a slab, 6 runs (96 to 100 atoms): 72 to 899 s each on 16 vCPUs (AMD EPYC, Intel Xeon).", "rev-vdW-DF2 single point on a slab, with a search for lower electronic states, 3 runs (96 to 100 atoms): 51 to 1,028 s each on 16 vCPUs (AMD EPYC, Intel Xeon).", "r²SCAN+rVV10 single point on a slab, with a search for lower electronic states, 2 runs (96 to 100 atoms): 514 to 1,508 s each on 16 vCPUs (Intel Xeon).", "optB88-vdW single point on a slab, with a search for lower electronic states, 2 runs (96 to 100 atoms): 78 to 377 s each on 16 vCPUs (AMD EPYC, Intel Xeon).", "RPBE single point on a slab, with a search for lower electronic states, 2 runs (96 to 100 atoms): 89 to 153 s each on 16 vCPUs (AMD EPYC, Intel Xeon).", "rev-vdW-DF2 force constants of an adsorbate by finite differences in the DFT code (100 atoms): 755 s on 16 vCPUs (Intel Xeon)."]}